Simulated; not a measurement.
{"formula": "Li4RuTcO6", "space_group": "C2", "property": "altermagnetism and spin splitting", "method": {"name": "r²SCAN", "program": "dft", "known_error": "Its classing of a given order agreed with a second analysis for all 137 antiferromagnets in our tests, so it is as sure as the calculated order and structure."}, "notes": ["These values belong to the calculated collinear order, which may well not be the real one, and another order would have others.", "The remaining notes are on the crystal's structure and ground state.", "r²SCAN can choose the wrong magnetic order, or give one to a crystal that really has none."], "caution": "The crystal's structure or ground state is in some doubt; see the notes after the results.", "structure": {"cell": {"a": 5.156, "b": 8.41, "c": 5.201, "beta": 110.01}, "sites": [["Li", "2a", 0, 0, 0], ["Li", "2a", 0, 0.3312, 0], ["Li", "2a", 0, 0.6603, 0], ["Li", "2b", 0, 0.4973, 0.5], ["Ru", "2b", 0, 0.1505, 0.5], ["Tc", "2b", 0, 0.8448, 0.5], ["O", "4c", 0.2447, 0.6699, 0.7242], ["O", "4c", 0.25, 0.4959, 0.2389], ["O", "4c", 0.251, 0.3243, 0.7248]], "relaxed_in": "r²SCAN", "starting_structure": "a calculated one from the Open Quantum Materials Database"}, "values": {"is_altermagnet": false, "largest_spin_moment_within_a_sphere_μB": 1.25}, "ground_state": {"method": "r²SCAN", "program": "dft", "energy_above_hull_meV_per_atom": 6, "magnetic_order": "antiferromagnetic"}, "notes_on_the_results": {"notes": ["In the calculated order, spins are opposed in all of the Ru–Tc pairs at 2.57 Å and in half at 3.05 Å. The real crystal's pattern can be another.", "It isn't an altermagnet, since a translation takes one spin's atoms to the other's, which makes the two spins' bands the same at every k-point. None of the orders that were searched is one.", "The remaining notes are on the crystal's structure and ground state.", "In its magnetic order, a distortion strains the crystal by up to 0.3% and shifts atoms by up to 0.03 Å, which is averaged out in the structure that is given.", "Without a U, the gap in r²SCAN of a compound with moments on an open d shell can be several times too narrow.", "The ground state leaves out spin–orbit coupling, which is strong on Ru, and can change or remove the moments, and with them the order and any gap."]}}